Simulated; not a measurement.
{"step": "CH2CHCHC* → CHCHCHC* + H*", "face": "NiSi(010)", "about": "Part of a network of reactions for the thermal atomic layer deposition of NiSi on itself. The slab was cut from the crystal at rev-vdW-DF2's lattice (a = 5.156, b = 3.364, c = 5.600 Å), and is 6.7 Å thick, with its lowest 40% of atoms held and Ni and Si outermost. In rev-vdW-DF2 its surface energy is 16% above that of the lowest face that was tried, (111), at chemical potentials midway between those of the film's equilibria with its two neighbouring solids. In rev-vdW-DF2's tests of this slab with Cl, CO and an adatom, a finer k-mesh than the energies' moved an energy of adsorption by up to 0.01 eV (0.9%), a wider cell (where the site was the same) by 0.05 eV (3.9%), and more held layers by 0.03 eV (2.3%), where the percentages are of those energies' mean size. Large adsorbates in the wide cell also shift the top atoms sideways, by up to 0.5 Å, which those tests don't cover. ", "method": "Plane-wave PAW DFT in our DFT code. rev-vdW-DF2 made the structures and vibrations, from starts that learned potentials proposed, and r²SCAN+rVV10, optB88-vdW and RPBE are single points on those structures. optB88-vdW is close kin to rev-vdW-DF2, so their agreement shows little, and RPBE has no dispersion, so it binds large fragments too weakly. A star marks what is adsorbed. Each fragment is alone in its cell on a clean face, where a film that grows is crowded and rough. Energies are electronic, with no zero-point energy unless they say so. The slab is Ni40Si40, with its lowest 32 atoms held, in a cell of 1.16 nm² by 22.5 Å, with a dipole correction. Its k-mesh is 2×2 shifted for structures and 3×3 shifted for energies, which are extrapolated from a Gaussian smearing of 0.2 eV. Each energy had a search for lower electronic states. rev-vdW-DF2's also tested for a magnet, and the other methods have spin only where it found one. Wavenumbers are with the slab held still, so by the reduced mass the stretch of a bond to one of its atoms is too low, by up to about half where that atom is much the lighter. Reactants and products are each at their lowest found, and apart, from runs that aren't among those timed here. Atoms count as bonded within 1.22 times the sum of their covalent radii plus 0.1 Å, and hollows of different stacking aren't told apart.", "search": "The learned potential PET-MAD began 18 scans and 40 guesses with the bonds half made, and refined the lowest, which it also tried at 24 other places. Another learned potential climbed from 32 copies of the lowest tops. DFT tried 1 of the lowest paths, and a lower one may exist. Moves between sites and conformers are taken to be faster than the step. One calculator jumped between all these structures, which is the likely cause of any warning on its trajectory's energy.", "known_errors": ["Against 15 barriers of small molecules on Ru, Rh, Ir and NiAl, derived from measurements (three are those of functionals that match molecular beams, one of them RPBE), the mean absolute error was 0.41 eV (46% of the mean size) in rev-vdW-DF2, 0.50 (55%) in r²SCAN+rVV10, 0.35 (39%) in optB88-vdW and 0.16 (18%) in RPBE. On average rev-vdW-DF2 put the 7 from the gas 0.56 eV (77%) too low, the 5 splittings on the surface 0.29 eV (31%) too low and the 3 recombinations 0.28 eV (22%) too high. In rev-vdW-DF2, 29 differences between them of over 0.2 eV (0.87 on average) were 58% off, and 86% had the right sign. So rev-vdW-DF2 missed our pass mark (0.2 eV and 25%, with differences under 50% off and 85% right in sign). RPBE met it. Trends between faces are barely tested. No measured case had a halogen, a precursor or a large ligand, or was on Mo or a silicide.", "A random 162 steps were searched again on PET-MAD alone, about three times as hard and from another seed. In rev-vdW-DF2 its top was over 0.1 eV lower (about 14% of a typical barrier) in 24, and that much higher in 11. Only 10 of the lower ones were converged saddles that lead to the products, and those were at most 0.5 eV lower.", "As a test of the program alone, VASP made r²SCAN+rVV10 single points on the same structures for 1099 steps of smaller fragments without spin. Its barriers differed from our DFT code's by a mean 0.004 eV (0.6% of their mean size), and by at most 0.03."], "outcome": "The top is a saddle that was converged on DFT's forces, with a negative curvature along its mode. DFT relaxations from its two sides gave the structures before and after it. Those could stop at 0.05 eV/Å, so either may be a shelf and no true minimum.", "top_above_the_reactants_eV": {"rev-vdW-DF2": 0.91, "r²SCAN+rVV10": 0.93, "optB88-vdW": 0.94, "RPBE": 0.96, "range": "0.05 eV, 5% of their mean size (0.03 eV without RPBE)"}, "reaction_energy_eV": {"rev-vdW-DF2": -0.08, "r²SCAN+rVV10": -0.16, "optB88-vdW": -0.07, "RPBE": 0.04, "range": "0.20 eV, of values near zero (0.09 eV without RPBE)", "signs": "differ, but only by RPBE's"}, "rates": {"about": "By transition-state theory, at kT/h over the highest in free energy of the top and the two sides, with no tunnelling, diffusion or count of equivalent paths. Where two fragments meet, a constant is per site, and is to be multiplied by both coverages. The adsorbate's atoms vibrate harmonically on a rigid slab, with imaginary modes and those under 50 cm⁻¹ raised to that, which understates the entropy of what is loosely bound.", "°C": [200, 300, 400], "forward": {"rev-vdW-DF2_zero_point_change_to_the_top_eV": -0.19, "rev-vdW-DF2_prefactor_over_the_top_at_300_°C_per_s": "6.6e+12", "log10_rate_constant_per_s": {"rev-vdW-DF2": [5.1, 6.5, 7.5], "r²SCAN+rVV10": [4.9, 6.3, 7.4], "optB88-vdW": [4.8, 6.3, 7.3], "RPBE": [4.5, 6.1, 7.1], "range": [0.6, 0.4, 0.4], "range_without_RPBE": [0.3, 0.2, 0.2]}}, "backward": {"rev-vdW-DF2_zero_point_change_to_the_top_eV": -0.1, "rev-vdW-DF2_prefactor_over_the_top_at_300_°C_per_s": "1.4e+13", "log10_rate_constant_per_s": {"rev-vdW-DF2": [3.6, 5.3, 6.5], "r²SCAN+rVV10": [2.5, 4.4, 5.7], "optB88-vdW": [3.3, 5.1, 6.3], "RPBE": [4.3, 5.9, 7.0], "range": [1.8, 1.5, 1.3], "range_without_RPBE": [1.1, 0.9, 0.8]}}}, "in_rev-vdW-DF2": {"apart": {"CH2CHCHC*": "C to 1 Ni and 2 Si; C to 1 Ni; C to 1 Si", "CHCHCHC*": "C to 2 Si; C to 1 Ni (×2); C to 1 Ni and 1 Si", "H*": "H to 1 Si"}, "along_the_path": {"before": {"eV_against_the_top_on_the_structures_mesh": -0.91, "parting_C6–H7_Å": 1.1, "bonded": "C to 1 Ni and 2 Si; C to 1 Ni; C to 1 Si"}, "top": {"eV_against_the_top_on_the_structures_mesh": 0.0, "parting_C6–H7_Å": 1.68, "bonded": "C to 1 Ni and 2 Si; C to 1 Ni; C to 1 Si; H to 1 Ni"}, "after": {"eV_against_the_top_on_the_structures_mesh": -0.23, "parting_C6–H7_Å": 2.61, "bonded": "C to 1 Ni and 2 Si; C to 1 Ni; C to 1 Si; H to 1 Ni and 1 Si"}}, "at_the_top": {"bonds_to_the_slab_Å": {"C1–Si(s)": [1.89, 1.9], "C1–Ni(s)": [2.19], "C2–Ni(s)": [2.33], "C6–Si(s)": [1.91], "H7–Ni(s)": [1.71]}, "own_bonds_Å": {"C1–C2": 1.42, "C2–H3": 1.1, "C2–C4": 1.43, "C4–H5": 1.1, "C4–C6": 1.39, "C6–H8": 1.1}, "bader_charge_e": -2.21, "bader_charges_e": {"C1": -1.41, "C2": -0.07, "H3": 0.04, "C4": -0.01, "H5": 0.04, "C6": -0.69, "H7": -0.15, "H8": 0.04}, "work_function_eV": {"clean": 5.01, "with_it": 4.58}, "d_band_centre_of_the_bonded_atoms_when_clean_eV": -1.77, "largest_move_of_a_slab_atom_Å": 0.16, "wavenumbers_cm-1": "807i 159 217 274 363 376 435 518 623 653 717 786 818 866 942 982 1128 1203 1275 1372 1431 2997 3014 3028", "structure_Å": "C1 0.00 0.00 0.90; C2 0.76 0.59 1.94; H3 1.37 -0.07 2.57; C4 0.48 1.89 2.46; H5 0.65 2.02 3.54; C6 -0.07 2.95 1.74; H7 -1.53 2.46 1.08; H8 -0.38 3.82 2.35; Si(s) 0.48 -1.63 0.09; Si(s) -1.43 0.86 -0.01; Ni(s) 1.98 0.18 0.00; Si(s) 0.61 3.46 0.03; Ni(s) -2.86 2.59 0.01"}}, "notes_on_the_results": {"doubts": ["CHCHCHC* moves an atom of the slab by 1.03 Å, so it doesn't simply lie on the face as that was cut."]}, "run_times": ["a search for a fragment's poses with the learned potential PET-MAD (88 atoms): 552 s on 16 vCPUs (Intel Xeon).", "a search for a step's saddles with the learned potential PET-MAD (88 atoms): 1,191 s on 16 vCPUs (Intel Xeon).", "rev-vdW-DF2 search for a saddle and its ends in our DFT code, with the learned potential PET-MAD choosing the steps (88 atoms): 344 s on 16 vCPUs (AMD EPYC).", "rev-vdW-DF2 relaxation of a slab in our DFT code (80 atoms): 40 s on 16 vCPUs (Intel Xeon).", "rev-vdW-DF2 single point on a slab in our DFT code, with a search for lower electronic states, 3 runs (80 to 88 atoms): 25 to 394 s each on 16 vCPUs (AMD EPYC, Intel Xeon).", "r²SCAN+rVV10 single point on a slab in our DFT code, with a search for lower electronic states, 2 runs (80 to 88 atoms): 243 to 316 s each on 16 vCPUs (Intel Xeon).", "optB88-vdW single point on a slab in our DFT code, with a search for lower electronic states, 2 runs (80 to 88 atoms): 48 to 97 s each on 16 vCPUs (Intel Xeon).", "RPBE single point on a slab in our DFT code, with a search for lower electronic states, 2 runs (80 to 88 atoms): 28 to 34 s each on 16 vCPUs (AMD EPYC).", "searches for saddles and their ends with a learned potential, and not DFT (88 atoms): 26 s on one shared H100.", "rev-vdW-DF2 force constants of an adsorbate by finite differences in our DFT code, 2 runs (88 atoms): 460 to 469 s each on 16 vCPUs (AMD EPYC, Intel Xeon)."]}